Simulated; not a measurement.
{"formula": "NbTe4", "space_group": "P4/mcc", "property": "Seebeck coefficient against doping and temperature", "of": {"carriers": "holes"}, "method": {"name": "Boltzmann equation at a constant relaxation time, on HSE06's bands with spin–orbit coupling, as our own script fitted them to its levels and r²SCAN's", "program": "The DFT code and BoltzTraP2 26.3.1", "known_error": "In our tests on five undoped semimetals at 300 K, it had the wrong sign in two, and missed the measured coefficients by 8 to 79 μV/K, while it gave another, Fe₂VAl, a false gap of about 1 eV. In later tests with the DFT code on ScAs and WSi₂, whose bands overlap by over 1 eV, it had the right signs, and missed their small coefficients by up to 7 μV/K. Our only test on a doped crystal whose bands overlap by over 0.1 eV in r²SCAN was Cu₃SbSe₄, which is really a semiconductor, and there it missed measured coefficients by up to 370 μV/K."}, "notes": ["Each mass is that of one parabolic band with as many holes and the same conductivity or Seebeck coefficient. Those are of the holes alone, and count the undoped crystal's own among them. The Seebeck mass is null where no such band was found.", "The values without an axis are for grains of all orientations side by side.", "While one sign of carrier conducts, the coefficient depends on how the relaxation time changes with energy, and not on its length. The second set of values has scattering in proportion to the density of states, which in doped crystals missed measurements by more, nearly always falling short, and sometimes had the wrong sign. Among undoped semimetals it had the measured sign in CoSi, NbP, NbAs, TaAs and ScAs, but on r²SCAN's bands not in Fe₂VAl.", "Doping only moves the Fermi level in the static crystal's bands, which is crude at 10²¹ per cm³. Phonon drag and polarons are left out, and whether the crystal can be so doped or so heated isn't calculated.", "The remaining notes are on the crystal's structure and ground state.", "A real form can lie above another if it is made at high pressure or temperature. DFT can also misrank two forms, as r²SCAN puts rutile above anatase, and hcp Co above bcc."], "caution": "Some of these results are doubtful; see the notes after them.", "structure": {"cell": {"a": 6.54, "c": 6.884}, "sites": [["Nb", "2a", 0, 0, 0.25], ["Te", "8m", 0.1424, 0.3258, 0]], "relaxed_in": "r²SCAN+rVV10", "starting_structure": "a calculated one from the Materials Project"}, "values": {"net_doping_per_cm3": [1e+18, 1e+19, 1e+20, 1e+21], "seebeck_coefficient_microvolt_per_K": {"300 K": [-7, -7, -7, -8], "600 K": [-11, -12, -12, -15], "900 K": [-15, -15, -16, -20]}, "seebeck_coefficient_with_scattering_by_density_of_states_microvolt_per_K": {"300 K": [1, 1, 1, -4], "600 K": [0, 0, 0, -7], "900 K": [0, 0, -1, -8]}, "seebeck_coefficient_by_axis_microvolt_per_K": {"a": {"300 K": [-18, -18, -18, -20], "600 K": [-32, -32, -32, -37], "900 K": [-42, -42, -43, -46]}, "c": {"300 K": [1, 1, 1, -2], "600 K": [2, 2, 2, -4], "900 K": [4, 4, 3, -6]}}, "conductivity_over_relaxation_time_1e18_per_ohm_m_s": {"300 K": [120, 120, 120, 110], "600 K": [120, 120, 120, 110], "900 K": [120, 120, 120, 110]}, "conductivity_over_relaxation_time_by_axis_1e18_per_ohm_m_s": {"a": {"300 K": [76, 76, 74, 56], "600 K": [76, 75, 74, 56], "900 K": [75, 75, 74, 58]}, "c": {"300 K": [220, 220, 220, 220], "600 K": [220, 220, 220, 220], "900 K": [210, 210, 210, 210]}}, "undoped_seebeck_coefficient_microvolt_per_K": {"300 K": -7, "600 K": -11, "900 K": -15}, "undoped_seebeck_coefficient_with_scattering_by_density_of_states_microvolt_per_K": {"300 K": 1, "600 K": 0, "900 K": 0}, "undoped_seebeck_coefficient_by_axis_microvolt_per_K": {"a": {"300 K": -18, "600 K": -32, "900 K": -42}, "c": {"300 K": 1, "600 K": 2, "900 K": 4}}, "undoped_conductivity_over_relaxation_time_1e18_per_ohm_m_s": {"300 K": 120, "600 K": 120, "900 K": 120}, "undoped_conductivity_over_relaxation_time_by_axis_1e18_per_ohm_m_s": {"a": {"300 K": 76, "600 K": 76, "900 K": 75}, "c": {"300 K": 220, "600 K": 220, "900 K": 210}}, "undoped_carriers_of_each_sign_per_cm3": {"300 K": 1.1e+21, "600 K": 1.1e+21, "900 K": 1.2e+21}, "fermi_level_below_the_valence_band_top_eV": {"300 K": [0.48, 0.48, 0.49, 0.6], "600 K": [0.48, 0.48, 0.49, 0.6], "900 K": [0.48, 0.49, 0.5, 0.61]}, "conductivity_mass_in_electron_masses": {"300 K": [0.48, 0.48, 0.49, 0.65], "600 K": [0.49, 0.49, 0.51, 0.66], "900 K": [0.52, 0.52, 0.54, 0.68]}, "seebeck_mass_in_electron_masses": {"300 K": [0.27, 0.27, 0.26, null], "600 K": [0.3, 0.3, 0.29, 0.2], "900 K": [0.34, 0.34, 0.33, 0.25]}, "overlap_of_these_bands_eV": 0.89}, "ground_state": {"method": "r²SCAN+rVV10", "program": "dft", "energy_above_hull_meV_per_atom": 18, "magnetic_order": "none"}, "notes_on_the_results": {"notes": ["The bands are r²SCAN's, corrected by a fit to HSE06's own levels at 48 k-points. Near the edges the fit misses a point that is left out of it by about 5 meV, on average.", "The bands have an overlap of 0.89 eV, against an overlap of 0.71 eV in r²SCAN with spin–orbit coupling. A narrow gap or an overlap can change much with the method, and these results with it.", "Within 0.3 eV of their top, the valence bands have maxima at a point near k = (0.5, 0.07, 0.5) (4 valleys) and at Z (one valley, 0.16 eV lower). Here k is in the reciprocal axes of the conventional cell. Valleys with a barrier of under 15 meV between them count as one.", "BoltzTraP2 interpolated the bands from 612 k-points that symmetry leaves distinct, and misses further points in and around the overlap by about 5 meV.", "If the real crystal has a gap, even HSE06 may leave it too narrow or closed, since the structure was relaxed without one, which can move the bonds that set it.", "The undoped crystal's own electrons and holes change the coefficient by 10 μV/K or more up to 10²¹ per cm³ at 300 K, up to 10²¹ at 600 K and up to 10²¹ at 900 K, and the second set's often at heavier doping and lower temperature too. Those values, of which some even have their sign reversed, hang on the overlap, and on giving electrons and holes the same relaxation time.", "The undoped values hang on the overlap, and the coefficient above all on the assumption that electrons and holes have the same relaxation time. At 300 K the two sets disagree even in its sign, so the bands alone don't settle it.", "No doping that was calculated gives the coefficient the carriers' own sign, so they have no power factor.", "The remaining notes are on the crystal's structure and ground state.", "The crystal lies 18 meV per atom above another structure of this formula, one from the Materials Project in space group P4/ncc."]}, "run_times": {"this_property": ["r²SCAN single point, 2 runs (10 atoms): 5 s (36 k-points) and 16 s (320 k-points) on 4 vCPUs (AMD EPYC).", "r²SCAN single point with band energies (10 atoms, 150 k-points, bands at 98 k-points): 11 s on 16 vCPUs (AMD EPYC).", "r²SCAN+SOC single point with band energies, 12 runs (10 atoms, 192 k-points): from 14 s (bands at 6 k-points) to 38 s (bands at 83 k-points) on 16 vCPUs (AMD EPYC), summing to 6.0 min.", "Gaussian-process model of a hybrid's correction to the bands, 4 runs: 1 to 2 s each on 4 vCPUs (AMD EPYC), summing to 7 s.", "HSE06+SOC single point with band energies, 6 runs (10 atoms, 3×3×3 k-mesh, light settings): from 3.4 min (bands at 6 k-points) to 8.3 min (bands at 9 k-points) on 32 vCPUs (AMD EPYC), summing to 32 min.", "BoltzTraP2, band interpolation and Boltzmann transport (10 atoms, 12 bands, 612 irreducible k-points): 12 s on 4 vCPUs (AMD EPYC).", "BoltzTraP2, band interpolation and search for valleys (10 atoms, 12 bands, 612 irreducible k-points): 9 s on 4 vCPUs (AMD EPYC).", "Together these used 19 vCPU-hours."]}}